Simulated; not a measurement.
{"formula": "Zr(H2PO4)(PO4)·2H2O", "space_group": "P2_1", "property": "effective masses", "method": {"name": "r²SCAN+rVV10 without spin–orbit coupling or phonons, as the bare bands' conductivity masses, averaged over each edge's carriers at 300 K", "program": "The DFT code and BoltzTraP2 26.3.1"}, "notes": ["The layers lie in the ab plane.", "A carrier's mass is the harmonic mean over directions.", "The distance to the next band is the least at one k-point, among the states within 0.1 eV of the edge.", "Values are capped at 50 mₑ. A heavier mass is only rough, and the interpolation's noise can make it far too light.", "Coordinates of k are in the reciprocal axes of the conventional cell.", "The remaining notes are on the crystal's structure and ground state.", "The gap in r²SCAN+rVV10 is typically 20 to 30% too narrow, by our tests."], "caution": "Some of these results are doubtful; see the notes after them.", "values": {"electron_mass_mₑ": 5.4, "electron_masses_by_direction_mₑ": {"along a": 2.2, "along b": 8.8, "normal to the ab plane": "over 50"}, "electron_mass_within_layers_mₑ": 3.6, "electron_density_of_states_mass_mₑ": 9.5, "effective_density_of_conduction_states_at_300_K_per_cm3": 7.4e+20, "conduction_bottom_at": "near k = (0, 0.2, 0.5)", "distance_to_the_next_conduction_band_eV": 0.0, "hole_mass_mₑ": 6.9, "hole_masses_by_direction_mₑ": {"along b": 2.7, "along a": 14, "normal to the ab plane": "over 50"}, "hole_mass_within_layers_mₑ": 4.6, "hole_density_of_states_mass_mₑ": 7.5, "effective_density_of_valence_states_at_300_K_per_cm3": 5.2e+20, "valence_top_at": "Γ", "distance_to_the_next_valence_band_eV": 0.02}, "structure": {"cell": {"a": 5.384, "b": 6.604, "c": 12.225, "beta": 101.04}, "sites": [["Zr", "2a", 0.1814, 0.0026, 0.369], ["H", "2a", -0.0576, 0.8523, 0.9711], ["H", "2a", 0.0051, 0.9206, 0.0948], ["H", "2a", 0.1675, 0.431, 0.2221], ["H", "2a", 0.111, 0.5953, 0.1274], ["H", "2a", 0.3535, 0.9218, 0.0385], ["H", "2a", 0.4847, 0.5933, 0.1855], ["P", "2a", 0.245, 0.5037, 0.4423], ["P", "2a", 0.3814, 0.4095, 0.8087], ["O", "2a", 0.0825, 0.4995, 0.5321], ["O", "2a", 0.1157, 0.4955, 0.775], ["O", "2a", 0.0649, 0.8334, 0.041], ["O", "2a", 0.1859, 0.3187, 0.3652], ["O", "2a", 0.1864, 0.6916, 0.3693], ["O", "2a", 0.2137, 0.4761, 0.1526], ["O", "2a", 0.3553, 0.175, 0.7958], ["O", "2a", 0.4678, 0.466, 0.9345], ["O", "2a", 0.4296, -0.0066, 0.257], ["O", "2a", 0.4752, 0.0027, 0.502]], "relaxed_in": "r²SCAN+rVV10", "starting_structure": "a measured one from the Crystallography Open Database"}, "ground_state": {"method": "r²SCAN+rVV10", "program": "dft", "energy_above_hull_meV_per_atom": 14, "magnetic_order": "none"}, "notes_on_the_results": {"notes": ["Electrons, whose edge lies at a point near k = (0, 0.2, 0.5): 2.25 mₑ along a, 8.79 along b and over 930 normal to the ab plane, with a harmonic mean of 5.37. Within the layers the mass runs from 2.25 mₑ along a to 8.79 along b, with a harmonic mean of 3.59. Their density-of-states mass, with all bands and valleys, is 9.53 mₑ. At the edge's own wavevector, the next band lies 0.04 eV higher. Among the states within 0.1 eV of the edge, that vertical distance falls to zero.", "Holes, whose edge lies at Γ: 2.73 mₑ along b, 14.0 along a and over 5900 normal to the ab plane, with a harmonic mean of 6.87. Within the layers the mass runs from 2.73 mₑ along b to 14.0 along a, with a harmonic mean of 4.58. Their density-of-states mass, with all bands and valleys, is 7.54 mₑ. At the edge's own wavevector, the next band lies 0.16 eV lower. Among the states within 0.1 eV of the edge, that vertical distance falls to about 0.02 eV.", "The remaining notes are on the crystal's structure and ground state.", "The crystal's relaxation moved far from the starting structure."], "on_the_method": {"known_error": "We have no test on bands as narrow as its electrons' and holes', whose masses depend strongly on the functional, and whose real carriers often hop as small polarons."}}, "run_times": {"this_property": ["r²SCAN+rVV10 single point with band energies, 7 runs (38 atoms, 24 k-points): from 9 s (bands at 1 k-point) to 74 s (bands at 320 k-points) on 16 vCPUs (AMD EPYC), summing to 4.7 min.", "BoltzTraP2, band interpolation and Boltzmann transport (38 atoms, 11 bands, 568 irreducible k-points): 18 s on 4 vCPUs (AMD EPYC).", "Together these used 77 vCPU-minutes."]}}